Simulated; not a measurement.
{"formula": "Cs3AcBi2Se6", "space_group": "C2/m", "property": "refractive index and optical absorption", "method": {"name": "r²SCAN+rVV10 by independent particles, moved to HSE06's gap, without excitons, local fields, phonons or spin–orbit coupling", "program": "dft", "known_error": "In our tests on 54 crystals with direct gaps over 1.2 eV, it missed the refractive index measured below the gap by 3% on average, while Abbe numbers were about a quarter too high, and absorption near the edge was often only half the measured."}, "notes": ["If p, d or f levels of Bi form a band edge, spin–orbit coupling mixes them, which can brighten a weak or forbidden transition, though not one that parity forbids.", "The onsets share the error of HSE06's gap. In our tests on 56 compounds of Tl, Pb or Bi, HSE06 without spin–orbit coupling missed the measured gap by 0.5 eV on average, and was usually too wide.", "Coordinates of k are in the reciprocal axes of the conventional cell.", "The remaining notes are on the crystal's structure and ground state.", "Without spin–orbit coupling, the gap in r²SCAN+rVV10 of a compound of Pb, Bi or Po can be far wider than the real one, as it is in PbTe and Bi₂Te₃.", "With spin–orbit coupling a gap in r²SCAN+rVV10 is usually too narrow, so it needn't be nearer the real one than the gap without."], "caution": "Some of these results are doubtful; see the notes after them.", "structure": {"cell": {"a": 7.623, "b": 13.203, "c": 8.738, "beta": 106.94}, "sites": [["Cs", "2a", 0, 0, 0], ["Cs", "4g", 0, 0.3359, 0], ["Bi", "4h", 0, 0.1668, 0.5], ["Ac", "2d", 0, 0.5, 0.5], ["Se", "4i", 0.2185, 0, 0.6949], ["Se", "8j", 0.2389, 0.3268, 0.6964]], "relaxed_in": "r²SCAN+rVV10", "starting_structure": "a calculated one from the Alexandria database"}, "values": {"refractive_index_at_long_wavelengths": 2.64, "electronic_permittivity": 6.97, "refractive_index_at_589_nm": 2.95, "refractive_index_at_589_nm_by_polarisation": {"perpendicular to the ab plane": 2.78, "along b": 3.03, "along a": 3.03}, "birefringence_at_long_wavelengths": 0.159, "birefringence_at_589_nm": 0.253, "abbe_number": null, "onset_of_direct_absorption_at_1_per_μm_eV": 2.96, "onset_above_band_gap_eV": 0.3, "onset_of_direct_absorption_at_10_per_μm_eV": 3.07, "direct_absorption_at_589_nm_per_μm": 0, "efficiency_of_an_ideal_solar_cell_0.5_μm_thick_by_direct_absorption_percent": 5.1}, "ground_state": {"method": "r²SCAN+rVV10", "program": "dft", "energy_above_hull_meV_per_atom": 3, "magnetic_order": "none"}, "notes_on_the_results": {"notes": ["Every transition is moved up by 0.30 eV, which makes the least direct gap 2.67 eV, as in HSE06. That is also its band gap, to within 0.02 eV.", "The transition across r²SCAN+rVV10's least direct gap, at the zone-boundary point k = (0, 0, 0.5), is forbidden or nearly so: its Kane energy 2|p|²/m is under 0.01 eV. The first transition at that point whose mean Kane energy is 1 eV or more lies 0.36 eV higher.", "The polarisations' onsets lie close together: their spread, from where one reaches 1 per μm to where all do, is 0.02 eV.", "Up to 10 eV, the mean ε₂, smoothed by 0.1 eV, has peaks of 17 at 3.7 eV, 17 at 4.2 eV and 6.1 at 7.1 eV.", "The mean index rises by 0.3176 from 656 to 486 nm, for an Abbe number of 6.1, which doesn't count, since the crystal absorbs at or near those wavelengths.", "Sunlight (AM1.5G) offers 4.4 mA/cm² above the band gap of 2.66 eV, of which a film 500 nm thick on a mirror, with no reflection at its front, absorbs 2.4. With only the radiative loss of a perfect absorber with that gap, a film's efficiency would be 5.1%.", "Spin–orbit coupling, which is left out, narrows the least direct gap by 0.62 eV, and may move the onsets by as much. The absorption at 589 nm could then be much stronger. A solar cell's efficiency could be far from this one."]}, "run_times": {"this_property": ["HSE06 single point with band energies (12 atoms, 3×3×3 k-mesh, bands at 7 k-points): 36 s on 32 vCPUs (Intel Xeon).", "r²SCAN+rVV10 single point with independent-particle optics, 2 runs (12 atoms, 45 k-points): 79 s (1 k-point for the optics, 37 empty bands) and 26 min (84 empty bands, k·p interpolation between the k-points) on 4 vCPUs (Intel Xeon).", "Together these used 2.2 vCPU-hours."]}}